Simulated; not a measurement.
{"formula": "Mn2SnSe4", "space_group": "Pnma", "property": "band gap", "method": {"name": "HSE06, without phonons or spin–orbit coupling, but for the values that name the coupling", "program": "dft", "known_error": "In our tests on eight chalcogenides of divalent manganese, HSE06 missed the measured gap by 0.3 eV on average, and was about 1 eV too narrow in the one oxide."}, "notes": ["HSE06's band edges were sought on its k-mesh, at points where the ground state's bands lie at or near their edges, and where its own levels pointed to a narrower gap. So a place that symmetry doesn't fix is usually taken from those bands, and is only rough.", "HSE06 can hold up moments and open a false gap in a compound that is really a metal, as many with one d electron or a mixed valence are.", "That is with the moments along c, and is only an estimate, since a magnet's band edges may be other states in the two methods.", "Coordinates of k are in the reciprocal axes of the conventional cell.", "The remaining notes are on the crystal's structure and ground state.", "r²SCAN+rVV10 can choose the wrong magnetic order, or give one to a crystal that really has none."], "structure": {"cell": {"a": 13.452, "b": 7.789, "c": 6.496}, "sites": [["Mn", "4a", 0, 0, 0], ["Mn", "4c", 0.2309, 0.25, 0.5009], ["Sn", "4c", 0.4116, 0.25, 0.0801], ["Se", "4c", 0.081, 0.25, 0.244], ["Se", "4c", 0.4078, 0.25, 0.694], ["Se", "8d", 0.1701, 0.0019, 0.7626]], "relaxed_in": "r²SCAN+rVV10", "starting_structure": "a calculated one from the Materials Project"}, "values": {"band_gap_eV": 1.31, "gap_type": "indirect", "valence_top_at": "zone-boundary point k = (0.5, 0, 0)", "conduction_bottom_at": "near k = (0.11, 0, 0.39)", "least_direct_gap_eV": 1.42, "least_direct_gap_at": "near k = (0.03, 0, 0.41)", "band_gap_with_spin_orbit_eV": 1.32}, "ground_state": {"method": "r²SCAN+rVV10", "program": "dft", "energy_above_hull_meV_per_atom": 35, "band_gap_eV": 0.54, "band_gap_with_spin_orbit_eV": 0.54, "magnetic_order": "antiferromagnetic"}, "notes_on_the_results": {"notes": ["The gap with spin–orbit coupling is HSE06's, plus the 0.01 eV that the coupling adds to the gap in r²SCAN+rVV10 on this structure."]}, "run_times": {"this_property": ["HSE06 single point with band energies (28 atoms, 18 k-points, bands at 7 k-points, spin-polarised): 2.0 min on 32 vCPUs (AMD EPYC)."]}}